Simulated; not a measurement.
{"material": "ZrO2 with Sc on 12.5% of the cation sites and compensating vacancies on 3.12% of the O sites, as a (111) film at +2% biaxial strain", "wanted": "its permittivity, stiffness and piezoelectric constants", "series": ["ZrO2 with 2n Sc on cation sites and n anion vacancies, in a cell of 32 formula units, as a (111) film at +2% strain: the number n changes", "Fluorite oxides with 4 Sc on cation sites and 2 anion vacancies, in a cell of 32 formula units, as a (111) film at +2% strain: the host changes", "ZrO2 with 4 X on cation sites and 2 anion vacancies, in a cell of 32 formula units, as a (111) film at +2% strain: the element X changes", "ZrO2 with 4 Sc on cation sites and 2 anion vacancies, in a cell of 32 formula units, as a (111) film: the strain changes"], "method": "Plane-wave PAW DFT in our DFT code, at 0 K, in a neutral periodic cell of 32 formula units, Zr28Sc4O62, with a smooth cutoff centred at 570 eV (510 in HSE06). Structures were searched with the learned potential PET-MAD, and relaxed on the forces of r²SCAN+rVV10. The cations are in one fixed quasi-random arrangement. Vacancies and guest anions are on the lowest sites that a search of each stress-free phase found. The search for the tetragonal phase leans against forms in which Hf and Zr lose their eighth bond, so such a form can lie lower. The film is a bulk cell with no surfaces, whose plane is held at this strain from the same composition's stress-free polar phase (positive is tensile). It can stretch and shear out of that plane. The other phases are clamped to that plane, each in the lowest of the orientations that fit it best. One that wasn't found may last in an orientation that fits less well. Values in r²SCAN, PBEsol and LDA are each relaxed again in that functional, on its own lattice. Gaps are between the last filled and the first empty level on four k-points that include Γ, after a search for lower electronic states, and HSE06's are on the r²SCAN+rVV10 structures. Optical permittivities and Born charges are by perturbation theory, on k-points that our DFT code refines. The ions' harmonic response, the stiffness and the Berry phases are by finite differences on the k-point (¼, ¼, ¼).", "definitions": "Permittivities are relative and at fixed strain, stiffnesses are at fixed field, and piezoelectric constants are the proper ones. All are those of one domain, with no part from moving walls, hopping defects or a change of phase. Axes 1, 2 and 3 are x, y and z, which lie along or near each cell's a, b and c. In the polar phase a is the long axis, and c points along the polarisation as counted from the fluorite structure. The tetragonal phase has a cell like the fluorite's, and its fourfold axis is that of its largest shift, which is usually a. d33f is along the normal of the film, with the plane across it clamped. A mean is a third of the trace. Stiffnesses are the slopes of the stress in the strained state, and C13 is that of σ3. The effective polar frequency is that at which one vibration with all the Born charges' strength would give the ions' part of the permittivity. The shifts are means along axis 3, for a field or a strain along it, and linearity is tested only there. Coordinations are Hoppe's effective ones.", "known_errors": ["Mean errors of r²SCAN+rVV10 against measurements at room temperature, with marks that were set beforehand: monoclinic and polar fluorites' static permittivity, 17% on 4 values (mark 25%); bulk yttria-stabilised zirconia's static permittivity, 21% on 4 values (mark 20%) and 44% on 1 change with doping, which misses; doped tetragonal and cubic films' static permittivity, 41% on 6 values (mark 25%), which misses; yttria-stabilised zirconia's optical permittivity, 9% on 1 value (mark 10%).", "For HfO2 and its alloys alone, the sizes were off by these amounts: static permittivity −31 to +145% (8 values).", "For ZrO2 and its alloys alone, the sizes were off by these amounts: static permittivity −11 to +27% (6 values); optical permittivity +9% (1 value).", "Laboratories differ by up to about half on these permittivities. Stiffnesses, piezoelectric constants, strained films and uncompensated vacancies weren't checked against measurements.", "Against denser k-meshes, in one or two doped cells, the semilocal permittivities, stiffnesses and e33 moved by 0.2% at most, and the shears' e by under 2%, but the one k-point splits tetragonal HfO2's two equal principal values by up to 6%.", "In 16 polar cells VASP, along our DFT code's patterns of shifts, differed on average by 2.9% in the ions' part of ε33, 3.7% in e33 and 0.6% in C33.", "In 3 doped hafnias, the standard deviation between two or three quasi-random arrangements was 0 to 2% in the monoclinic phase's mean static permittivity, 1 to 5% in the polar one's, 18 to 39% in the tetragonal one's and 7 to 43% in e33.", "In 5 doped zirconias, the standard deviation between two or three quasi-random arrangements was 0 to 1% in the monoclinic phase's mean static permittivity, 1 to 10% in the polar one's, 2 to 7% in the tetragonal one's and 3 to 32% in e33."], "doubts": ["Some of these results are doubtful; see the notes after them."], "phases": {"polar orthorhombic (Pca2₁)": {"not_found": "It relaxed to a structure nearer to the tetragonal phase. It ended 0.21 Å rms from the pure tetragonal phase, with 0 atoms over 0.7 Å from its sites, and 13% of the way to the antipolar phase."}, "tetragonal (P4₂/nmc)": {"orientation": "It has its fourfold axis at about 55° to the film's normal.", "mean_static_permittivity": {"r²SCAN+rVV10": 36.6, "r²SCAN": 31.3, "PBEsol": 46.1, "LDA": 36.5}, "static_permittivity_normal_to_the_film": {"r²SCAN+rVV10": 25.5, "r²SCAN": 25.8, "PBEsol": 26.6, "LDA": 25.8}, "static_permittivity's_principal_values": {"r²SCAN+rVV10": [21.6, 31.2, 56.8], "r²SCAN": [20.9, 31.8, 41.1], "PBEsol": [22.9, 32.3, 83.2], "LDA": [22.5, 31.5, 55.5]}, "mean_optical_permittivity": {"r²SCAN+rVV10": 4.95, "r²SCAN": 4.91, "PBEsol": 5.39, "LDA": 5.41}, "gap_eV": {"r²SCAN+rVV10": 4.4, "r²SCAN": 4.43, "PBEsol": 3.89, "LDA": 3.87, "HSE06": 5.55}, "lattice_constants_A": {"r²SCAN+rVV10": [5.204, 5.126, 5.105], "r²SCAN": [5.228, 5.138, 5.113], "PBEsol": [5.185, 5.116, 5.093], "LDA": [5.128, 5.074, 5.058]}, "share_of_Hf_and_Zr_with_eight_bonds_of_those_that_vacancies_allow": {"r²SCAN+rVV10": 0.48, "r²SCAN": 0.29, "PBEsol": 0.33, "LDA": 0.67}, "what_explains_them_in_r²SCAN+rVV10": {"angles_deg": [91.6, 92.6, 91.9], "volume_per_cation_site_A3": 33.98, "density_g_per_cm3": 5.69, "by_element": {"Sc": {"coordination": 6.0, "bond_A": 2.142, "bader_charge_e": 2.12, "mean_born_charge_e": 3.92, "shift_against_O_pm_per_MV_per_cm": 0.95}, "Zr": {"coordination": 6.6, "bond_A": 2.151, "bader_charge_e": 2.69, "mean_born_charge_e": 5.34, "shift_against_O_pm_per_MV_per_cm": 1.7}, "O": {"coordination": 3.4, "bond_A": 2.152, "bader_charge_e": -1.35, "mean_born_charge_e": -2.66}}, "mean_stress_in_the_plane_GPa": 3.6, "anions'_mean_tetragonal_shift_along_a_b_c_A": [0.25, 0.01, 0.01], "vacancies'_and_guest_anions'_sites": [{"what": "anion vacancy", "bonded_sites": ["Sc", "Zr", "Zr", "Zr"], "nearest_dopant_A": 2.1, "nearest_vacancy_A": 5.6}, {"what": "anion vacancy", "bonded_sites": ["Sc", "Sc", "Zr", "Zr"], "nearest_dopant_A": 2.0, "nearest_vacancy_A": 5.6}], "effective_polar_frequency_per_cm": 237, "ions'_part_of_the_permittivity_33": {"linear": 36.8, "between fields of ±1 MV/cm": 38.9}}}, "monoclinic (P2₁/c)": {"orientation": "It has its long axis (when stress-free) at about 55° to the film's normal, its twofold axis at about 55° to the film's normal and the normal within its obtuse angle.", "mean_static_permittivity": {"r²SCAN+rVV10": 20.6, "r²SCAN": 20.9, "PBEsol": 21.4, "LDA": 20.3}, "static_permittivity_normal_to_the_film": {"r²SCAN+rVV10": 21.7, "r²SCAN": 22.1, "PBEsol": 22.5, "LDA": 21.2}, "static_permittivity's_principal_values": {"r²SCAN+rVV10": [18.2, 21.8, 21.9], "r²SCAN": [18.0, 22.3, 22.5], "PBEsol": [18.4, 22.8, 23.0], "LDA": [18.1, 21.3, 21.6]}, "mean_optical_permittivity": {"r²SCAN+rVV10": 4.91, "r²SCAN": 4.88, "PBEsol": 5.34, "LDA": 5.35}, "gap_eV": {"r²SCAN+rVV10": 3.94, "r²SCAN": 4.06, "PBEsol": 3.55, "LDA": 3.45, "HSE06": 5.08}, "lattice_constants_A": {"r²SCAN+rVV10": [5.127, 5.333, 4.991], "r²SCAN": [5.15, 5.341, 5.004], "PBEsol": [5.115, 5.324, 4.975], "LDA": [5.051, 5.292, 4.936]}, "what_explains_them_in_r²SCAN+rVV10": {"angles_deg": [90.4, 94.9, 90.5], "volume_per_cation_site_A3": 33.99, "density_g_per_cm3": 5.688, "by_element": {"Sc": {"coordination": 6.1, "bond_A": 2.125, "bader_charge_e": 2.11, "mean_born_charge_e": 3.92, "shift_against_O_pm_per_MV_per_cm": 0.59}, "Zr": {"coordination": 6.5, "bond_A": 2.133, "bader_charge_e": 2.67, "mean_born_charge_e": 5.26, "shift_against_O_pm_per_MV_per_cm": 0.61}, "O": {"coordination": 3.4, "bond_A": 2.13, "bader_charge_e": -1.34, "mean_born_charge_e": -2.63}}, "mean_stress_in_the_plane_GPa": -1.6, "vacancies'_and_guest_anions'_sites": [{"what": "anion vacancy", "bonded_sites": ["Sc", "Zr", "Zr"], "nearest_dopant_A": 2.0, "nearest_vacancy_A": 4.0}, {"what": "anion vacancy", "bonded_sites": ["Sc", "Zr", "Zr"], "nearest_dopant_A": 2.1, "nearest_vacancy_A": 4.0}], "effective_polar_frequency_per_cm": 338, "ions'_part_of_the_permittivity_33": {"linear": 16.3, "between fields of ±1 MV/cm": 16.3}}}}, "changes": {"from": "ZrO2 with Sc on 12.5% of the cation sites and compensating vacancies on 3.12% of the O sites, as a (111) film at 0% biaxial strain", "the tetragonal phase's static permittivity normal to the film, with its fourfold axis at about 55° to the film's normal": {"r²SCAN+rVV10": -12.1, "r²SCAN": -14.5, "PBEsol": -12.6, "LDA": -8.1, "methods_agree_on_the_sign": "yes"}}, "r²SCAN+rVV10_structure_of_the_tetragonal_phase": {"cell_A": [[10.406, -0.085, -0.202], [-0.266, 10.246, -0.202], [-0.266, -0.085, 10.207]], "fractional_positions": {"Sc": "0.9972 0.0027 0.0154; 0.2537 0.4790 0.2861; 0.5140 0.4933 0.4870; 0.5201 0.7619 0.7561", "Zr": "0.0017 0.0074 0.5084; 0.9985 0.2597 0.2615; 0.0089 0.2289 0.7681; 0.9877 0.4866 0.9964; 0.0040 0.4976 0.5080; 0.9888 0.7689 0.2562; 0.0071 0.7501 0.7505; 0.2551 0.9796 0.2346; 0.2614 0.9894 0.7405; 0.2521 0.2326 0.0101; 0.2558 0.2358 0.5001; 0.2331 0.4819 0.7689; 0.2729 0.7535 0.9737; 0.2390 0.7488 0.4875; 0.5083 0.0100 0.9991; 0.4984 0.9945 0.4937; 0.4936 0.2600 0.2479; 0.4853 0.2610 0.7615; 0.5096 0.5181 0.9926; 0.5138 0.7576 0.2359; 0.7474 0.0079 0.2476; 0.7482 0.9976 0.7381; 0.7552 0.2403 0.9868; 0.7374 0.2471 0.5005; 0.7411 0.5024 0.2481; 0.7368 0.4893 0.7423; 0.7744 0.7464 0.9833; 0.7448 0.7484 0.4985", "O": "0.1460 0.1208 0.1416; 0.0899 0.1405 0.3936; 0.1518 0.1270 0.6399; 0.1092 0.1072 0.8867; 0.0873 0.4059 0.1493; 0.1461 0.3769 0.4054; 0.0806 0.3818 0.6532; 0.1366 0.3597 0.8976; 0.1018 0.6305 0.3600; 0.1613 0.6226 0.6335; 0.1200 0.6149 0.9030; 0.1192 0.8498 0.1151; 0.1400 0.8851 0.3697; 0.1044 0.8745 0.6145; 0.1656 0.8566 0.8497; 0.3977 0.1172 0.1242; 0.3400 0.1001 0.3828; 0.4019 0.1173 0.6268; 0.3567 0.1259 0.8755; 0.3306 0.3517 0.1555; 0.3956 0.3521 0.3940; 0.3397 0.3702 0.6481; 0.3858 0.3761 0.8976; 0.3868 0.6242 0.1158; 0.3512 0.6001 0.4339; 0.3706 0.6273 0.8434; 0.3680 0.8749 0.1128; 0.3912 0.8528 0.3628; 0.3583 0.8590 0.6200; 0.4085 0.8780 0.8711; 0.6477 0.1405 0.1207; 0.5897 0.1219 0.3674; 0.6493 0.1111 0.6109; 0.6057 0.1281 0.8658; 0.5786 0.3978 0.1342; 0.6459 0.3763 0.3735; 0.5937 0.3612 0.6273; 0.6361 0.3798 0.8781; 0.6558 0.6408 0.1170; 0.5962 0.6231 0.3609; 0.6386 0.6189 0.6173; 0.6203 0.6289 0.8709; 0.6082 0.8902 0.1234; 0.6462 0.8781 0.3702; 0.6065 0.8687 0.6163; 0.6609 0.8777 0.8713; 0.8975 0.1447 0.1196; 0.8422 0.1522 0.3651; 0.8950 0.1347 0.6210; 0.8588 0.1137 0.8731; 0.8294 0.3973 0.1002; 0.9000 0.4051 0.3528; 0.8369 0.3990 0.5980; 0.8856 0.3614 0.8588; 0.9234 0.6428 0.1029; 0.8394 0.6562 0.3480; 0.9065 0.6444 0.5978; 0.8653 0.6159 0.8532; 0.8572 0.8869 0.1277; 0.8914 0.9002 0.3744; 0.8574 0.8790 0.6288; 0.9156 0.8611 0.8827"}}, "notes_on_the_results": {"doubts": ["In every method the tetragonal cell has distorted with the cell's own period, and only 29 to 67% of the Hf and Zr that could have eight bonds keep them. That can halve its permittivity."]}, "run_times": ["one phase's search with PET-MAD, and its r²SCAN+rVV10 relaxations in our DFT code, 3 runs (94 atoms): 1,058 to 1,535 s each on 4 vCPUs (AMD EPYC).", "one phase's search with PET-MAD, and its r²SCAN+rVV10 relaxations in our DFT code, 3 runs (94 atoms): 1,934 to 2,224 s each on 8 vCPUs (AMD EPYC).", "one phase's r²SCAN+rVV10 relaxations in our DFT code as a clamped film, with starts and steps from PET-MAD, 3 runs (94 atoms): 318 to 915 s each on 8 vCPUs (AMD EPYC, Intel Xeon).", "r²SCAN+rVV10 relaxations and responses to fields and strains, for 2 phases, in our DFT code (94 atoms): 1,385 s on 16 vCPUs (AMD EPYC).", "the phases relaxed again in r²SCAN, in our DFT code, with steps from PET-MAD (94 atoms): 170 s on 8 vCPUs (AMD EPYC).", "r²SCAN relaxations and responses to fields and strains, for 2 phases, in our DFT code (94 atoms): 768 s on 16 vCPUs (AMD EPYC).", "the phases relaxed again in PBEsol, in our DFT code, with steps from PET-MAD (94 atoms): 128 s on 8 vCPUs (Intel Xeon).", "PBEsol relaxations and responses to fields and strains, for 2 phases, in our DFT code (94 atoms): 578 s on 16 vCPUs (AMD EPYC).", "the phases relaxed again in LDA, in our DFT code, with steps from PET-MAD (94 atoms): 170 s on 8 vCPUs (Intel Xeon).", "LDA relaxations and responses to fields and strains, for 2 phases, in our DFT code (94 atoms): 625 s on 16 vCPUs (Intel Xeon).", "HSE06 single points in our DFT code, with a search for lower electronic states (94 atoms): 18 s on one H100."]}